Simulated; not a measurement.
{"material": "amorphous SiO₂/largely crystalline HfO₂ with an oxide layer of 75% Gd and 25% Ba", "family": "dipole layers between amorphous silica and largely crystalline hafnia", "design": {"dopant": "Ba", "codopant": "Gd", "share": 75}, "added_cations_1e14_per_cm2": {"Ba": 1.81, "Gd": 5.44}, "method": "Learned potentials made this structure. NEP89 quenched the two films, and PET-MAD relaxed them, and then, with every mass set to 25 u, melted the middle of the stack at 5000 K, held it at 3200 K for 4.5 ps, cooled it to 1400 K in 9 ps and then to 100 K, and relaxed it. r²SCAN in VASP at 420 eV (PAW, Γ point, dipole correction) then relaxed it for up to 12 steps, towards 0.12 eV/Å. Atoms tagged 0 stayed where the potentials put them, and those tagged 2 moved as one body. A threshold shift is the vacuum step of a blank, which is the same stack with a layer of HfO₂, less this stack's. The learned potential is poor for open 4f shells, so it melted Y in place of Gd, and only the DFT relaxation tells the two apart. There Gd is trivalent, with its 4f electrons held in the core, so their levels are left out of the gap. Our DFT code has no PAW file of Eu, Gd or Yb with 4f in the core, so VASP calculated these cells. The undoped ones are our DFT code's.", "check_against_measurements": "This method missed its check: for six elements, differences between mean shifts were 0.32 V off, where 0.25 was allowed and predicting no change gives 0.44. That supports a large change's direction, and not its size. The other quantities are unchecked. No measured shift was compared for Ba. Measured with Gd alone, in other stacks: about −0.35 V from a cap of unknown dose, though +0.11 V without the gate's silicon overlayer (Caraveo-Frescas et al., Applied Physics Letters, 2012).", "limits": "There is no silicon channel, gate metal or fixed charge, and the layer was put at the interface by hand. The potentials have no explicit long-range electrostatics. PET-MAD's energies favour large dipoles more than r²SCAN's do, so it probably exaggerates differences between layers. The slab's free faces can set its gap. The melt's height is fixed by an assumed volume for each oxide, which the added thickness mostly repeats.", "note": "This is one small glass. Its step scatters from glass to glass by 0.6 to 1.2 V, depending on the layer, so only the mean of many is a prediction. A state's shares are of its weight inside VASP's PAW spheres, and another division would give other shares.", "zero_of_the_shifts": "The blank only adds HfO₂ to HfO₂, which should shift nothing, yet its vacuum step lies 0.26 ± 0.05 V from that of the stack with no layer, for an unknown cause. So the zero of these shifts is unsure by about that much, and those from the blank were mostly more negative than the measured ones.", "threshold_shift_of_all_cells_V": {"mean": -0.857, "standard_error": 0.074, "cells": 128, "mean_from_the_stack_with_no_layer": -0.592}, "r2SCAN": {"vacuum_step_hafnia_less_silica_eV": 0.353, "slab_gap_eV": 3.947, "highest_filled_state_shares": {"O": 0.93, "Si": 0.0, "Hf": 0.06, "Ba": 0.0, "Gd": 0.01}, "lowest_empty_state_shares": {"O": 0.47, "Si": 0.32, "Hf": 0.07, "Ba": 0.02, "Gd": 0.12}, "threshold_shift_V": -2.194, "largest_force_left_eV_per_angstrom": 0.196, "dopants": {"Ba": {"effective_coordination_number": 4.94, "oxygen_bond_angstrom": 2.708, "share_of_its_oxygens_on_Si": 0.8, "share_of_its_oxygens_on_Hf": 0.3}, "Gd": {"effective_coordination_number": 5.07, "oxygen_bond_angstrom": 2.283, "share_of_its_oxygens_on_Si": 0.38, "share_of_its_oxygens_on_Hf": 0.65}}, "Si_O_Si_bridges": 42, "oxygens_on_one_Si": 12, "O_O_bonds": 0}, "structure_from_the_learned_potentials": {"cell_angstrom": [10.5, 10.5, 30.0], "elements": "O Si O Si O O Si Si O Si O Si O O O O Si O O O O Si Si O O O Si O O O O O Si O O O O Si O O O O Si O O Si Si Si O O O Si O O Si O O O O O O Si Si O O O O O Si Si Si Si O Hf O O Hf O O O Hf Hf O O O Hf O Hf O Hf O O Hf O O O O Hf O O O O O Hf Hf O O Hf Hf O O Hf Hf O Hf O O Hf O O O O O O O O Hf O Hf O Hf O O O O O O Hf O O O Hf Hf Hf O Ba Gd O O O Gd O O O Gd Ba Gd O O Gd Gd O O", "tags": "0011100001111100010101111001100101010111011010111111001101100000000000111122222221121211112122221211111121212222222221211112222111221212111121111111111111111111111", "positions_angstrom": [[10.264, 2.8, 5.705], [2.263, 7.018, 7.25], [5.108, 9.215, 13.599], [6.699, 4.089, 13.072], [3.648, 6.494, 11.373], [3.798, 2.827, 8.495], [10.419, 5.594, 7.745], [8.931, 3.667, 6.214], [3.517, 6.931, 6.247], [6.36, 8.945, 12.664], [4.664, 1.29, 10.416], [3.724, 2.58, 10.091], [7.764, 5.19, 12.555], [6.146, 9.804, 11.254], [2.628, 7.058, 8.83], [5.298, 7.05, 8.07], [6.586, 6.3, 8.663], [8.597, 1.464, 12.514], [7.691, 7.498, 8.728], [8.87, 6.646, 10.864], [1.378, 5.684, 7.067], [1.711, 1.349, 12.077], [9.076, 9.026, 14.359], [9.213, 2.812, 10.344], [0.755, 0.261, 11.303], [4.754, 1.205, 6.553], [3.985, 2.627, 6.89], [7.302, 1.226, 10.02], [1.193, 6.336, 15.129], [5.816, 10.239, 8.524], [1.142, 0.468, 6.336], [7.761, 9.355, 13.415], [9.658, 3.0, 8.775], [5.194, 4.772, 13.004], [2.437, 2.69, 6.342], [1.229, 5.893, 10.711], [10.167, 6.987, 8.522], [7.399, 6.285, 11.442], [4.187, 3.972, 10.745], [10.395, 3.236, 15.999], [7.506, 3.908, 5.428], [1.81, 8.451, 10.873], [5.948, 0.338, 10.035], [3.308, 9.922, 7.646], [0.807, 2.385, 12.981], [5.055, 7.336, 6.483], [0.715, 9.532, 10.267], [9.097, 7.582, 9.558], [6.514, 5.728, 10.181], [6.717, 2.998, 11.819], [9.68, 8.964, 10.149], [10.156, 6.234, 14.51], [1.452, 8.335, 6.742], [1.031, 9.946, 8.742], [2.36, 6.954, 10.426], [2.24, 2.308, 10.776], [5.306, 8.948, 6.26], [9.846, 7.671, 13.772], [6.56, 7.434, 12.14], [5.923, 6.235, 5.618], [10.247, 4.506, 8.928], [1.723, 9.815, 7.32], [6.281, 4.722, 6.189], [6.855, 5.044, 7.678], [4.933, 3.802, 6.261], [8.547, 2.899, 7.597], [9.44, 5.187, 6.524], [0.447, 2.175, 8.19], [0.943, 2.064, 6.621], [4.836, 10.209, 7.218], [3.899, 4.968, 12.001], [7.957, 2.079, 11.229], [9.388, 0.05, 18.802], [8.009, 10.229, 17.397], [0.568, 6.401, 24.509], [0.563, 8.842, 24.57], [9.318, 2.454, 24.148], [2.314, 6.45, 22.55], [4.063, 6.399, 24.507], [2.315, 1.202, 22.566], [2.314, 7.696, 24.139], [1.826, 6.681, 17.117], [9.092, 6.064, 15.687], [9.314, 9.175, 22.757], [5.537, 9.074, 19.586], [5.817, 2.454, 24.148], [3.954, 10.36, 20.994], [5.732, 0.656, 20.135], [7.198, 2.337, 20.454], [2.504, 1.037, 20.292], [5.811, 6.454, 22.549], [9.754, 3.001, 19.327], [0.567, 5.037, 23.032], [2.315, 3.92, 22.751], [7.566, 8.842, 24.572], [0.565, 3.599, 24.567], [7.509, 8.326, 18.108], [9.315, 7.698, 24.14], [9.17, 7.2, 19.674], [4.09, 0.788, 18.546], [0.325, 5.409, 18.277], [2.123, 2.63, 19.053], [4.452, 2.323, 20.519], [9.249, 5.13, 19.864], [4.065, 10.289, 23.048], [8.133, 1.249, 16.078], [9.318, 6.45, 22.553], [0.304, 9.029, 19.477], [7.566, 10.29, 23.05], [5.816, 3.925, 22.753], [7.566, 1.157, 24.525], [2.316, 2.452, 24.148], [0.565, 10.289, 23.049], [9.319, 3.92, 22.749], [7.568, 5.036, 23.03], [0.568, 1.155, 24.525], [4.063, 8.841, 24.568], [3.823, 2.536, 17.597], [4.066, 1.155, 24.524], [6.725, 0.893, 18.31], [1.942, 10.002, 18.966], [5.161, 2.306, 16.157], [0.6, 5.05, 20.895], [5.816, 9.179, 22.761], [7.569, 3.599, 24.563], [5.816, 1.206, 22.566], [5.814, 7.697, 24.139], [8.564, 8.785, 15.898], [5.66, 3.882, 20.336], [5.425, 3.78, 18.366], [4.065, 5.036, 23.031], [2.314, 9.175, 22.757], [0.464, 0.289, 20.859], [9.316, 1.201, 22.567], [1.212, 7.841, 20.667], [7.563, 6.402, 24.503], [4.067, 5.142, 20.88], [2.22, 6.157, 20.504], [2.945, 6.948, 18.808], [2.384, 4.692, 16.942], [4.064, 3.598, 24.564], [9.004, 1.375, 20.386], [0.768, 3.478, 17.784], [8.894, 7.0, 17.456], [10.337, 4.927, 13.562], [2.425, 8.797, 13.964], [9.496, 1.786, 14.434], [3.005, 8.15, 16.443], [7.113, 3.433, 14.467], [10.159, 10.217, 14.349], [0.473, 4.244, 11.645], [2.594, 4.499, 12.825], [8.158, 5.205, 18.127], [0.242, 7.993, 17.656], [1.744, 3.925, 14.855], [5.206, 1.268, 13.861], [7.026, 3.072, 16.826], [2.324, 2.3, 16.323], [2.854, 0.711, 12.96], [3.778, 9.033, 18.31], [7.126, 7.982, 20.362], [7.432, 5.106, 20.841], [7.61, 10.23, 20.892]]}, "structure_after_r2SCAN": {"cell_angstrom": [10.5, 10.5, 30.0], "elements": "O Si O Si O O Si Si O Si O Si O O O O Si O O O O Si Si O O O Si O O O O O Si O O O O Si O O O O Si O O Si Si Si O O O Si O O Si O O O O O O Si Si O O O O O Si Si Si Si O Hf O O Hf O O O Hf Hf O O O Hf O Hf O Hf O O Hf O O O O Hf O O O O O Hf Hf O O Hf Hf O O Hf Hf O Hf O O Hf O O O O O O O O Hf O Hf O Hf O O O O O O Hf O O O Hf Hf Hf O Ba Gd O O O Gd O O O Gd Ba Gd O O Gd Gd O O", "tags": "0011100001111100010101111001100101010111011010111111001101100000000000111122222221121211112122221211111121212222222221211112222111221212111121111111111111111111111", "positions_angstrom": [[10.264, 2.8, 5.705], [2.263, 7.018, 7.25], [5.156, 9.151, 13.627], [6.614, 4.12, 13.049], [3.592, 6.519, 11.378], [3.798, 2.827, 8.495], [10.419, 5.594, 7.745], [8.931, 3.667, 6.214], [3.517, 6.931, 6.247], [6.342, 8.916, 12.6], [4.657, 1.318, 10.406], [3.712, 2.592, 10.084], [7.653, 5.275, 12.624], [6.086, 9.861, 11.257], [2.628, 7.058, 8.83], [5.298, 7.05, 8.07], [6.586, 6.3, 8.663], [8.482, 1.392, 12.434], [7.691, 7.498, 8.728], [8.84, 6.596, 10.846], [1.378, 5.684, 7.067], [1.712, 1.276, 12.032], [9.068, 8.852, 14.189], [9.198, 2.802, 10.322], [0.695, 0.268, 11.245], [4.754, 1.205, 6.553], [3.985, 2.627, 6.89], [7.264, 1.27, 9.964], [0.983, 6.06, 14.975], [5.816, 10.239, 8.524], [1.142, 0.468, 6.336], [7.812, 9.258, 13.212], [9.658, 3.0, 8.775], [5.116, 4.802, 12.96], [2.437, 2.69, 6.342], [1.174, 5.922, 10.671], [10.167, 6.987, 8.522], [7.353, 6.274, 11.417], [4.144, 4.011, 10.692], [10.107, 3.152, 15.804], [7.506, 3.908, 5.428], [1.778, 8.461, 10.851], [5.928, 0.362, 10.023], [3.308, 9.922, 7.646], [0.804, 2.271, 12.947], [5.055, 7.336, 6.483], [0.675, 9.523, 10.25], [9.089, 7.555, 9.57], [6.511, 5.668, 10.147], [6.718, 3.1, 11.735], [9.652, 8.948, 10.14], [9.973, 6.027, 14.297], [1.452, 8.335, 6.742], [1.031, 9.946, 8.742], [2.319, 6.964, 10.416], [2.233, 2.28, 10.749], [5.306, 8.948, 6.26], [9.783, 7.494, 13.575], [6.445, 7.451, 11.953], [5.923, 6.235, 5.618], [10.247, 4.506, 8.928], [1.723, 9.815, 7.32], [6.281, 4.722, 6.189], [6.855, 5.044, 7.678], [4.933, 3.802, 6.261], [8.547, 2.899, 7.597], [9.44, 5.187, 6.524], [0.447, 2.175, 8.19], [0.943, 2.064, 6.621], [4.836, 10.209, 7.218], [3.837, 4.979, 11.967], [7.905, 2.114, 11.181], [9.009, -0.188, 18.455], [7.597, 10.004, 17.108], [0.173, 6.234, 24.139], [0.168, 8.676, 24.2], [8.923, 2.288, 23.778], [1.919, 6.283, 22.18], [3.668, 6.233, 24.137], [1.92, 1.036, 22.196], [1.919, 7.529, 23.769], [1.587, 6.469, 16.916], [8.839, 5.891, 15.402], [8.919, 9.008, 22.387], [5.279, 8.996, 19.243], [5.422, 2.288, 23.778], [3.596, 10.176, 20.631], [5.374, 0.531, 19.818], [6.836, 2.203, 20.158], [2.13, 0.85, 19.986], [5.416, 6.287, 22.179], [9.366, 2.809, 18.985], [0.172, 4.87, 22.662], [1.92, 3.754, 22.381], [7.171, 8.676, 24.202], [0.17, 3.432, 24.197], [7.119, 8.092, 17.732], [8.92, 7.532, 23.77], [8.803, 7.005, 19.307], [3.789, 0.663, 18.229], [0.114, 5.237, 18.078], [1.774, 2.468, 18.872], [4.09, 2.174, 20.164], [8.893, 4.965, 19.559], [3.67, 10.122, 22.678], [7.762, 0.966, 15.739], [8.923, 6.284, 22.183], [-0.022, 8.871, 19.12], [7.171, 10.124, 22.68], [5.422, 3.758, 22.383], [7.171, 0.99, 24.155], [1.921, 2.285, 23.778], [0.17, 10.122, 22.679], [8.924, 3.754, 22.379], [7.174, 4.87, 22.66], [0.174, 0.988, 24.155], [3.668, 8.674, 24.198], [3.502, 2.474, 17.408], [3.671, 0.988, 24.154], [6.452, 0.813, 18.026], [1.6, 9.846, 18.638], [4.788, 2.288, 15.925], [0.201, 4.849, 20.582], [5.421, 9.012, 22.391], [7.174, 3.433, 24.193], [5.421, 1.04, 22.196], [5.419, 7.53, 23.769], [8.446, 8.611, 15.683], [5.301, 3.728, 20.073], [5.119, 3.7, 18.12], [3.67, 4.87, 22.662], [1.919, 9.008, 22.387], [0.074, 0.102, 20.506], [8.921, 1.034, 22.197], [0.8, 7.636, 20.307], [7.168, 6.235, 24.133], [3.669, 4.957, 20.549], [1.818, 5.963, 20.161], [2.675, 6.825, 18.574], [2.215, 4.487, 16.831], [3.67, 3.431, 24.194], [8.61, 1.168, 20.037], [0.457, 3.291, 17.594], [8.593, 6.844, 17.143], [10.175, 4.74, 13.333], [2.381, 8.65, 13.796], [9.402, 1.553, 14.372], [2.742, 7.92, 16.169], [6.936, 3.384, 14.41], [10.2, 9.998, 14.226], [0.506, 4.134, 11.494], [2.524, 4.455, 12.726], [7.902, 4.995, 17.78], [-0.027, 7.762, 17.363], [1.584, 3.751, 14.719], [5.239, 1.211, 13.743], [6.771, 2.945, 16.701], [1.92, 2.117, 16.238], [2.871, 0.588, 12.841], [3.492, 8.89, 18.016], [6.76, 7.762, 20.069], [7.053, 4.983, 20.482], [7.258, 10.091, 20.556]]}, "run_times": ["melt and quench of 2 cells with the learned potential PET-MAD, 64 runs (163 atoms): 2,073 to 5,103 s each on 4 vCPUs (AMD EPYC, Intel Xeon).", "r²SCAN relaxation in VASP, 128 runs (163 atoms): 1,079 to 4,768 s each on 16 vCPUs (AMD EPYC, Intel Xeon).", "HSE06 single point in VASP, 4 runs (163 atoms): 1,829 to 2,457 s each on 16 vCPUs (AMD EPYC, Intel Xeon)."]}